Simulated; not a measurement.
{"formula": "Ag2GeS3", "space_group": "Cc", "property": "point defect", "of": {"defect": "Ge vacancy"}, "method": {"name": "r²SCAN supercell at one k-point, searched from several starting structures in PBEsol, corrected for its size, and set against HSE06's band edges", "program": "VASP 6.6.1, with our DFT code for the band edges and the permittivity, and pydefect 0.10.1 for the correction"}, "notes": ["The remaining notes are on the crystal's structure and ground state.", "r²SCAN puts Cu's and Ag's filled d levels too high, so such a compound's gap is typically 0.6 to 1.1 eV too narrow, and can close."], "caution": "Some of these results are doubtful; see the notes after them.", "values": {"host_band_gap_eV": 1.54, "stable_charges": null, "transition_levels": [{"charges": "+1/0", "above_valence_band_eV": null, "below_conduction_band_eV": null}, {"charges": "0/-1", "above_valence_band_eV": null, "below_conduction_band_eV": null}, {"charges": "-1/-2", "above_valence_band_eV": null, "below_conduction_band_eV": null}], "formation_energy_with_fermi_level_at_valence_band_top_eV": {"+1": null, "0": 1.2, "-1": null, "-2": 3.41, "-3": 5.86}, "formation_energy_with_fermi_level_in_mid_gap_eV": 1.2, "growth_for_these_energies": {"favours_the_defect": "most", "chemical_potentials_from_elements_at_0_K_eV": {"Ge": -1.21}, "in_equilibrium_with": ["elemental S", "solid GeS₂ from the Materials Project"]}, "opposite_growth": {"chemical_potentials_from_elements_at_0_K_eV": {"Ge": -0.08}, "in_equilibrium_with": ["elemental Ag", "solid GeS₂ from the Materials Project", "solid Ag₁₀Ge₃S₁₁ (structure by analogy)"], "adds_to_formation_energy_eV": 1.13}, "unpaired_electrons": {"+1": 1, "0": 0, "-1": 1, "-2": 0}}, "structure": {"cell": {"a": 6.739, "b": 12.371, "c": 6.639, "beta": 105.44}, "sites": [["Ag", "4a", 0, 0.0971, 0], ["Ag", "4a", 0.0213, 0.2593, 0.5112], ["Ge", "4a", 0.4751, 0.0804, 0.4801], ["S", "4a", 0.1058, 0.4334, 0.3427], ["S", "4a", 0.1252, 0.2753, 0.9027], ["S", "4a", 0.1406, 0.0812, 0.3997]], "relaxed_in": "r²SCAN", "starting_structure": "a calculated one from the Open Quantum Materials Database"}, "ground_state": {"method": "r²SCAN", "program": "our DFT code", "energy_above_hull_meV_per_atom": 7, "magnetic_order": "none"}, "notes_on_the_results": {"notes": ["Charges from +2 to −4 were calculated, in a supercell of 48 atoms whose images lie 10.3 Å apart. There, at one mean-value k-point, away from Γ, VASP relaxed 55 defect structures with PBEsol, and then, with r²SCAN, the best at each charge that the defect held. A relaxation stops, often at its first step in the second functional, once it is predicted to gain under 4 meV more in the first or 8 meV in the second, and that gain is counted. One that runs out of steps may have up to 50 meV left. The size correction (after Kumagai and Oba) uses a static permittivity taken as 9.9 to 11.6 by axis. In our DFT code's perturbation theory with r²SCAN a polar vibration is too near zero in frequency to fix the permittivity, and that vibration is taken as real and very soft.", "Aligned by the mean electrostatic potential, HSE06's valence-band top lies 0.46 eV below r²SCAN's, and its conduction-band bottom 0.20 eV above r²SCAN's, whose gap is 0.87 eV with the supercell's settings. Unless it is said below, a deep level stays put while those edges move, so its depth changes by that edge's shift.", "At a charge of −2, one Ag atom nearby moves 1.6 Å towards the site, and then has 4 S at 2.48 to 3.01 Å and 1 Ag at 2.99 Å, and two S have formed a bond of 2.11 Å. At a charge of −1, with one unpaired electron and 44% of the atoms' spin on two S and one Ag, one Ag atom nearby moves 2.1 Å towards the site, and then has 4 S at 2.51 to 2.87 Å, 1 Ag at 2.89 Å and 1 Ge at 3.03 Å, and two S have formed a bond of 2.04 Å. At a charge of 0, one S atom nearby moves 2.0 Å, into the empty site, and then has 2 S at 2.08 Å. At a charge of +1, with one unpaired electron and 38% of the atoms' spin on two S, one S atom nearby moves 2.3 Å, into the empty site, and then has 2 S at 1.99 to 2.13 Å.", "At a charge of +2 it or the atoms near it can rearrange, but the best such structure that was found seems to miss being stable by 0.12 eV (which isn't settled) where it comes nearest: one S atom nearby moves 2.2 Å, into the empty site, and then has 2 S at 2.01 Å.", "These energies put the crystal 1 meV per atom above its competing phases of other formulas, which is within the functional's error, so it is taken as level with them, which narrows the chemical potentials' range or fixes them.", "The following capture's numbers are only for information, and aren't settled, since the energy of one of its two charges isn't. At a charge of −1 the defect can capture a hole from the valence-band top, which frees 0.89 eV. The energy that the atoms then give to phonons is uncertain, since before they move the captured carrier may lie partly in a band, so it isn't given, and nor is what follows from it. Any error in HSE06's gap passes into these energies.", "At a charge of +2, +1, 0, −1, −2 and −4 at least one starting structure didn't settle, or rearranged the whole cell, and is left out. At a charge of −2 or above, the vacancy's holes can bond the anions around it in many ways. So further starting structures brought those anions together, or moved one towards the empty site. The most promising new structures, if any, were also relaxed in r²SCAN, and count where it finds them clearly lower. A still lower one isn't ruled out.", "This method gives each carrier all of its band edge's move from r²SCAN to HSE06, or none of it, though a carrier may really take a part. Carriers that several atoms near the defect share are given none, which may leave the calculated state too low at a charge of +2, +1 and −1. So the energy at a charge of +2, +1 or −1 turns on that, and isn't settled. That leaves the list of stable charges and the levels (+1/0), (0/−1) and (−1/−2) unsettled.", "These further numbers aren't settled. At a charge of −1 the search for a trapped hole found one that is bound by 1.20 eV, but only 19% of it lies on its leading atom. The distortion that traps the hole costs 0.15 eV, so that its light would peak at 0.19 eV.", "These numbers aren't settled, and are only for information. The charges that came out stable are +1, 0, −1 and −2. With the Fermi level at the valence-band top, the formation energy came out at 1.19 eV at a charge of +2, 1.06 eV at +1 and 2.09 eV at −1. Counted from the valence-band top, the runs put the level (+1/0) at 0.14 eV, the level (0/−1) at 0.89 eV and the level (−1/−2) at 1.31 eV.", "With the Fermi level at the valence-band top, the formation energy is 8.30 eV at a charge of −4. By these runs that charge is never stable, and in a larger cell the defect may not keep it.", "The size correction reaches 2.1 eV, so the energy at a charge of −3 is less sure. Only the nearest neighbours are listed, so longer bonds may be left out.", "The remaining notes are on the crystal's structure and ground state.", "Started from a learned potential's guess instead, DFT relaxes the crystal into another form, with space group Cc and 21.77 Å³ per atom, which is 7 meV per atom lower.", "The crystal lies 7 meV per atom above another structure of this formula, one from our own calculations in space group Cc too but with its atoms arranged differently."], "on_the_method": {"known_error": "This sort of defect wasn't checked systematically, but donors' levels deeper than 0.1 eV were 0.4 eV from measured ones on average, and anion vacancies' 0.6 eV; formation energies were 0.5 eV off for Schottky and Frenkel pairs, nearly all in halides, and a like calculation of neutral oxygen vacancies was 0.8 eV off."}}, "run_times": {"this_property": ["Our DFT code, r²SCAN single point (12 atoms, 36 k-points): 12 s on 4 vCPUs (AMD EPYC).", "Our DFT code, HSE06 single point with band energies (12 atoms, 4×4×4 k-mesh, bands at 1 k-point): 2.1 min on 16 vCPUs (AMD EPYC).", "Our DFT code, r²SCAN single point with band energies (12 atoms, 80 k-points, bands at 4 k-points): 18 s on 4 vCPUs (AMD EPYC).", "Our DFT code, r²SCAN DFPT Γ-point phonons, permittivity and Born charges with their ground state (12 atoms, 96 k-points, 8×8×8 k-mesh for the density and further k-points of its own for the field's response): 4.8 min on 16 vCPUs (AMD EPYC).", "pydefect, finite-size charge corrections, 54 runs: 2 to 4 s each on 4 vCPUs, summing to 2.2 min.", "Its runs, timed or not, include those on the perfect crystal, and any on an element, but not those behind its hull of competing phases."]}}